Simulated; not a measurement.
{"formula": "CsW3Br3Cl4", "space_group": "P-31c", "property": "Bader charges", "method": {"name": "r²SCAN+U+rVV10 (U = 3 eV on W), with Bader's analysis of the density", "program": "our DFT code", "known_error": "In our tests on over 100 crystals, our DFT code's and VASP's mean charges of an element differed by 0.01 e in the median, and by about 0.3 e at most, in perchlorates, where our DFT code's match a calculation with all the electrons."}, "notes": ["A Bader charge is not an oxidation state: in a salt it's usually smaller, and in an alloy it also counts how the atoms share the space.", "Our own script averages the atoms' charges, and gives any maximum of the density on a bond between two like atoms of a non-metal or metalloid to those atoms.", "The values leave out spin–orbit coupling.", "The remaining notes are on the crystal's structure and ground state.", "A U works against bonds between atoms of Mo or W, and favours moments in their place. There are such bonds in this crystal, whose energy above the hull may therefore be much too high, unless the competing phases have them too.", "In our tests on five chlorides and bromides, the gap in r²SCAN with a U was up to 1.5 eV too narrow.", "With spin–orbit coupling a gap in r²SCAN+U+rVV10 is usually too narrow, so it needn't be nearer the real one than the gap without."], "caution": "The crystal's structure or ground state is in some doubt; see the notes after the results.", "structure": {"cell": {"a": 10.037, "c": 14.723}, "sites": [["Cs", "2b", 0, 0, 0], ["Cs", "2c", "1/3", "2/3", 0.25], ["W", "12i", 0.1824, 0.517, 0.6778], ["Br", "12i", 0.0426, 0.3522, 0.0836], ["Cl", "4f", "1/3", "2/3", 0.5421], ["Cl", "12i", 0.0454, 0.3734, 0.8212]], "relaxed_in": "r²SCAN+U+rVV10 (U = 3 eV on W)", "starting_structure": "a measured one from the Crystallography Open Database"}, "values": {"mean_charges_e": {"Cs": 0.88, "W": 1.13, "Br": -0.64, "Cl": -0.58}, "mean_basin_volumes_Å3": {"Cs": 39.3, "W": 13.9, "Br": 39.3, "Cl": 27.1}}, "ground_state": {"method": "r²SCAN+U+rVV10", "program": "our DFT code", "energy_above_hull_meV_per_atom": 239, "magnetic_order": "none"}, "notes_on_the_results": {"notes": ["The basins leave out 4% of the cell, where the density is under 0.001 electrons per bohr³.", "The remaining notes are on the crystal's structure and ground state.", "The crystal's relaxation began in space group P31c with 44 atoms in the primitive cell, and ended within 0.03 Å of the higher symmetry of space group P-31c.", "The lowest calculated mixture of competing phases rests on the fitted energy of W, with which that metal's compounds are usually off by 0.1 eV for each of its atoms, and seldom by over 0.3. Alloys and other metal-rich compounds of W are left out in r²SCAN+U+rVV10, and one of them might lower the mixture.", "The ground state's band edges weren't searched for again with spin–orbit coupling, so its gap with that may be too wide."]}, "run_times": {"this_property": ["Our DFT code, r²SCAN+U+rVV10 single point with Bader charges (44 atoms, 48 k-points): 94 s on 16 vCPUs (AMD EPYC)."]}}